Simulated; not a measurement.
{"layers_of": "F", "formula": "F", "series": "Only the coverage changes.", "face": "ZrSi₂(021)", "about": "Part of a network of reactions for the thermal atomic layer deposition of ZrSi2 on itself. The slab was cut from the crystal at rev-vdW-DF2's lattice (a = 3.698, b = 14.789, c = 3.674 Å), and is 8.9 Å thick, with its lowest 56% of atoms held and Si outermost. In rev-vdW-DF2 it had the lowest surface energy, by only 2.8%, of 36 endings of 9 low-index faces that aren't polar, each in its smallest cell, at chemical potentials midway between those of the film's equilibria with its two neighbouring solids. In rev-vdW-DF2's tests of this slab with Cl, CO and an adatom, a finer k-mesh than the energies' moved an energy of adsorption by up to 0.02 eV (1.3%), a wider cell (where the site was the same) by 0.03 eV (2.3%), and more held layers by 0.10 eV (7.1%), where the percentages are of those energies' mean size. By rev-vdW-DF2's static energies this ending would take up more Si even at the film's Si-poor limit, so a lone fragment here binds to a face that would probably be partly covered.", "method": "Plane-wave PAW DFT in our DFT code. rev-vdW-DF2 made the structures and vibrations, from starts that learned potentials proposed, and r²SCAN+rVV10, optB88-vdW and RPBE are single points on those structures. optB88-vdW is close kin to rev-vdW-DF2, so their agreement shows little. RPBE has no dispersion, so it binds large fragments too weakly, to the slab and to each other. A star marks what is adsorbed. Energies are electronic, with no zero-point energy unless they say so. PET-MAD ran with D3 dispersion. The slab is Zr18Si36, with its lowest 30 atoms held, in a cell of 0.92 nm² by 25 Å, with a dipole correction. Its k-mesh is 2×2 shifted for structures and 3×3 for energies, which are extrapolated from a Gaussian smearing of 0.2 eV. Each energy had a search for lower electronic states. rev-vdW-DF2's also tested for a magnet, and the other methods have spin only where it found one. Each layer is the lowest that was found with every copy whole and touching the slab, and with no atom of the slab over about 1.8 Å from its site. It has to repeat with the cell, so an order that doesn't fit is missed. Copies may not come within bonding distance, of about 1.25 single bonds, except by metal, Si or B atoms, or as bare P. Nothing here tests a layer against breaking up, or against a compound of the film.", "known_errors": ["Against 9 binding energies of H, O and small molecules on Ru, Rh and Ir, derived from measurements, the mean absolute error was 0.33 eV (29% of the mean size) in rev-vdW-DF2, 0.49 (43%) in r²SCAN+rVV10, 0.33 (29%) in optB88-vdW and 0.29 (25%) in RPBE. In rev-vdW-DF2, all of them were too strong. RPBE's error is mostly that of NH₃ and two alkanes, which it binds too weakly or not at all. In rev-vdW-DF2, 7 differences between them of over 0.2 eV (0.61 on average) were 25% off, and 100% had the right sign. So rev-vdW-DF2 missed our pass mark (0.2 eV and 25%, with differences under 50% off and 85% right in sign). Trends between faces are barely tested. No measured case had a halogen, a precursor or a large ligand, or was on Mo or a compound.", "Against the 7 densest layers seen in vacuum on Ru and Rh, the mean absolute error was 0.10 of a layer (17% of the mean size) in rev-vdW-DF2, 0.14 (23%) in r²SCAN+rVV10, 0.10 (17%) in optB88-vdW and 0.08 (14%) in RPBE. Ours end where one more molecule binds by under 30 kT, partly at assumed temperatures, and Cl's and Br's were 56% and 31% too dense in rev-vdW-DF2, though slow sticking may limit the measured ones. Against 2 measured falls of binding with coverage on Ru, the mean absolute error was 0.18 eV (41% of the mean size) in rev-vdW-DF2, 0.15 (34%) in r²SCAN+rVV10, 0.18 (40%) in optB88-vdW and 0.07 (16%) in RPBE. So rev-vdW-DF2 met our pass mark (20% in the layers, and 0.2 eV and 50% in the falls). No measured case was of a large ligand, or on Mo or a compound.", "For 42 random fragments and faces, a search twice as long from another seed differed by 0.010 eV a copy on average over 216 counts (4% of their mean change with coverage), and 0.24 at worst, where no atom of the slab had moved by over 0.8 Å. Where one had, it was 0.037 eV a copy on average over 69 counts (11% of their mean change with coverage), and 0.23 at worst.", "In 54 random cases with no spin in the narrower cells, VASP's r²SCAN+rVV10 gave the changes in a copy's mean energy with coverage within 0.011 eV of this program's on average (2.4% of their mean size), and 0.05 eV at worst."], "search": "At each count the learned potential PET-MAD began 64 to 112 relaxations, of ordered and random arrangements and of changes to the lowest. Another learned potential also ranked the lowest, with short anneals. DFT relaxed up to 4 of each count, and a lower one may exist.", "reaction": "½ F2(g) → F*", "how_to_read": "A further copy's energy is the mean for those added since the row before. Structures have z from the clean slab's highest atom. Only the last listed copy vibrates, with everything else still, and it needn't be a typical one.", "clean_face_in_rev-vdW-DF2": {"sides_Å": [[9.95, 0.0], [-3.76, 9.21]], "repeats_of_its_smallest_cell": 3, "work_function_eV": 4.95, "highest_atoms_Å": "Si 7.22 1.83 -2.34; Si -0.66 4.90 -2.34; Si 1.40 7.97 -2.34; Si 4.32 6.01 -1.93; Si -3.57 9.08 -1.93; Si 2.26 2.94 -1.93; Zr 6.62 4.46 -1.29; Zr -1.27 7.53 -1.29; Zr 4.56 1.40 -1.29; Zr -0.40 2.49 -1.06; Zr 1.67 5.56 -1.06; Zr 3.73 8.63 -1.06; Si 3.88 4.08 -0.41; Si 5.93 7.15 -0.41; Si 1.81 1.01 -0.41; Si 7.02 1.96 0.00; Si -0.86 5.03 0.00; Si 1.20 8.10 0.00"}, "layers": [{"copies": 1, "per_nm²": 1.1, "each_further_copy_eV": {"rev-vdW-DF2": -4.2, "r²SCAN+rVV10": -4.43, "optB88-vdW": -4.23, "RPBE": -3.87, "range": "0.56 eV, 13% of their mean size (0.23 eV without RPBE)", "signs": "agree"}, "in_rev-vdW-DF2": {"copies_by_their_bonds": {"F to 1 Si and 1 Zr": 1}, "bonds_to_the_slab_Å": {"F–Si": "1.73", "F–Zr": "2.37"}, "mean_bader_charge_e": -0.86, "work_function_eV": 4.92, "largest_move_of_a_slab_atom_Å": 0.28, "the_last_copy's_wavenumbers_cm-1": "164 187 472", "structure_Å": "F 0.97 1.57 0.65"}}, {"copies": 4, "per_nm²": 4.4, "each_further_copy_eV": {"rev-vdW-DF2": -4.04, "r²SCAN+rVV10": -4.24, "optB88-vdW": -4.07, "RPBE": -3.76, "range": "0.48 eV, 12% of their mean size (0.20 eV without RPBE)", "signs": "agree"}, "mean_of_all_copies_eV": {"rev-vdW-DF2": -4.08, "r²SCAN+rVV10": -4.29, "optB88-vdW": -4.11, "RPBE": -3.79}, "in_rev-vdW-DF2": {"copies_by_their_bonds": {"F to 1 Si and 1 Zr": 3, "F to 1 Si": 1}, "bonds_to_the_slab_Å": {"F–Si": "1.64 to 1.74", "F–Zr": "2.37 to 2.40"}, "to_the_nearest_other_copy_Å": "3.69 to 4.46", "mean_bader_charge_e": -0.86, "work_function_eV": 5.16, "largest_move_of_a_slab_atom_Å": 0.31, "the_last_copy_is_bonded": "F to 1 Si", "the_last_copy's_wavenumbers_cm-1": "95 101 585", "structure_Å": "F 5.16 7.67 0.67; F 1.04 1.54 0.67; F 3.09 4.61 0.66; F 6.69 2.19 1.68"}}, {"copies": 6, "per_nm²": 6.6, "mean_of_all_copies_eV": {"rev-vdW-DF2": -4.12, "r²SCAN+rVV10": -4.35, "optB88-vdW": -4.18, "RPBE": -3.81}, "in_rev-vdW-DF2": {"copies_by_their_bonds": {"F to 1 Si and 1 Zr": 5, "F to 1 Si": 1}, "bonds_to_the_slab_Å": {"F–Si": "1.61 to 1.75", "F–Zr": "2.32 to 2.51"}, "to_the_nearest_other_copy_Å": "2.52 to 3.68", "mean_bader_charge_e": -0.86, "work_function_eV": 5.18, "largest_move_of_a_slab_atom_Å": 1.21, "the_last_copy_is_bonded": "F to 1 Si and 1 Zr", "the_last_copy's_wavenumbers_cm-1": "159 172 481", "structure_Å": "F 5.14 7.71 0.66; F 3.04 4.67 0.65; F 2.30 7.76 0.67; F -0.22 7.89 0.97; F 5.06 0.13 2.37; F 1.02 1.55 0.66"}}, {"copies": 8, "per_nm²": 8.7, "mean_of_all_copies_eV": {"rev-vdW-DF2": -4.03, "r²SCAN+rVV10": -4.26, "optB88-vdW": -4.1, "RPBE": -3.73}, "in_rev-vdW-DF2": {"copies_by_their_bonds": {"F to 1 Si and 1 Zr": 6, "F to 1 Si": 2}, "bonds_to_the_slab_Å": {"F–Si": "1.60 to 1.75", "F–Zr": "2.28 to 2.46"}, "to_the_nearest_other_copy_Å": "2.47 to 3.50", "mean_bader_charge_e": -0.86, "work_function_eV": 5.61, "largest_move_of_a_slab_atom_Å": 1.24, "the_last_copy_is_bonded": "F to 1 Si and 1 Zr", "the_last_copy's_wavenumbers_cm-1": "175 239 462", "structure_Å": "F 6.73 2.27 1.68; F 0.02 7.59 2.35; F 1.87 7.19 0.69; F 0.99 1.54 0.65; F 3.09 4.60 0.63; F 5.10 7.94 0.68; F 4.61 0.30 0.93; F 6.06 5.66 0.71"}}, {"copies": 10, "per_nm²": 10.9, "mean_of_all_copies_eV": {"rev-vdW-DF2": -4.06, "r²SCAN+rVV10": -4.3, "optB88-vdW": -4.13, "RPBE": -3.74}, "in_rev-vdW-DF2": {"copies_by_their_bonds": {"F to 1 Si and 1 Zr": 7, "F to 1 Si": 2, "F to 1 Si and 2 Zr": 1}, "bonds_to_the_slab_Å": {"F–Si": "1.60 to 1.77", "F–Zr": "2.28 to 2.73"}, "to_the_nearest_other_copy_Å": "2.43 to 3.33", "mean_bader_charge_e": -0.86, "work_function_eV": 5.61, "largest_move_of_a_slab_atom_Å": 1.37, "the_last_copy_is_bonded": "F to 1 Si and 1 Zr", "the_last_copy's_wavenumbers_cm-1": "177 280 461", "structure_Å": "F 6.59 3.05 0.97; F 8.38 2.16 2.53; F 0.16 7.79 2.29; F 1.97 7.32 0.60; F 1.12 1.59 0.64; F 3.03 4.62 0.62; F 5.15 7.94 0.72; F 7.18 0.58 0.97; F 4.68 0.43 0.76; F 6.07 5.69 0.69"}}, {"copies": 12, "per_nm²": 13.1, "mean_of_all_copies_eV": {"rev-vdW-DF2": -4.03, "r²SCAN+rVV10": -4.27, "optB88-vdW": -4.1, "RPBE": -3.7}, "in_rev-vdW-DF2": {"copies_by_their_bonds": {"F to 1 Si and 1 Zr": 8, "F to 1 Si": 3, "F to 1 Si and 2 Zr": 1}, "bonds_to_the_slab_Å": {"F–Si": "1.60 to 1.87", "F–Zr": "2.26 to 2.45"}, "to_the_nearest_other_copy_Å": "2.34 to 3.00", "mean_bader_charge_e": -0.85, "work_function_eV": 5.72, "largest_move_of_a_slab_atom_Å": 1.38, "the_last_copy_is_bonded": "F to 1 Si and 2 Zr", "the_last_copy's_wavenumbers_cm-1": "229 286 339", "structure_Å": "F -0.31 7.91 2.34; F 6.49 2.77 2.19; F 8.71 2.41 1.00; F 1.53 6.98 0.85; F 5.06 7.73 0.67; F 4.66 0.18 0.77; F 3.07 4.88 0.67; F 1.17 1.58 0.62; F 6.98 0.88 0.60; F 4.00 2.62 0.62; F 8.36 5.42 1.98; F 0.19 4.50 0.46"}}, {"copies": 14, "per_nm²": 15.3, "mean_of_all_copies_eV": {"rev-vdW-DF2": -4.02, "r²SCAN+rVV10": -4.26, "optB88-vdW": -4.09, "RPBE": -3.68}, "in_rev-vdW-DF2": {"copies_by_their_bonds": {"F to 1 Si and 1 Zr": 9, "F to 1 Si": 4, "F to 1 Si and 2 Zr": 1}, "bonds_to_the_slab_Å": {"F–Si": "1.59 to 1.83", "F–Zr": "2.23 to 2.60"}, "to_the_nearest_other_copy_Å": "2.34 to 2.51", "mean_bader_charge_e": -0.85, "work_function_eV": 5.99, "largest_move_of_a_slab_atom_Å": 1.31, "the_last_copy_is_bonded": "F to 1 Si and 2 Zr", "the_last_copy's_wavenumbers_cm-1": "233 322 361", "structure_Å": "F 3.04 4.88 0.56; F 8.82 2.33 1.01; F 1.21 1.60 0.57; F 1.71 7.06 0.78; F -0.11 7.86 2.38; F 4.05 2.66 0.71; F 6.66 2.63 2.26; F -2.92 7.70 0.73; F 7.07 0.83 0.60; F 4.83 4.63 2.19; F 4.71 0.24 0.78; F 4.61 7.52 0.66; F -1.41 5.34 1.99; F 0.28 4.41 0.44"}}, {"copies": 16, "per_nm²": 17.5, "mean_of_all_copies_eV": {"rev-vdW-DF2": -3.96, "r²SCAN+rVV10": -4.22, "optB88-vdW": -4.04, "RPBE": -3.61}, "in_rev-vdW-DF2": {"copies_by_their_bonds": {"F to 1 Si and 1 Zr": 9, "F to 1 Si": 5, "F to 1 Si and 2 Zr": 2}, "bonds_to_the_slab_Å": {"F–Si": "1.57 to 1.80", "F–Zr": "2.25 to 2.60"}, "to_the_nearest_other_copy_Å": "2.23 to 2.61", "copies_under_a_slab_atom": 2, "mean_bader_charge_e": -0.84, "work_function_eV": 5.92, "largest_move_of_a_slab_atom_Å": 1.45, "the_last_copy_is_bonded": "F to 1 Si and 2 Zr", "the_last_copy's_wavenumbers_cm-1": "222 286 370", "structure_Å": "F 3.12 4.61 0.60; F 8.26 3.21 2.19; F 0.57 1.36 0.56; F 1.48 6.60 0.99; F 8.89 5.68 1.73; F 5.05 0.57 0.66; F 2.94 8.34 1.08; F 5.91 2.47 2.01; F 4.94 7.40 0.54; F 1.20 8.38 2.90; F -0.29 8.11 0.89; F 0.32 4.15 0.41; F -2.65 7.58 0.71; F 6.02 5.96 2.24; F 2.93 1.69 0.63; F 7.92 1.44 0.56"}}, {"copies": 17, "per_nm²": 18.6, "mean_of_all_copies_eV": {"rev-vdW-DF2": -3.92, "r²SCAN+rVV10": -4.17, "optB88-vdW": -4.0, "RPBE": -3.57}, "in_rev-vdW-DF2": {"copies_by_their_bonds": {"F to 1 Si and 1 Zr": 9, "F to 1 Si": 7, "F to 1 Si and 2 Zr": 1}, "bonds_to_the_slab_Å": {"F–Si": "1.58 to 1.81", "F–Zr": "2.14 to 2.43"}, "to_the_nearest_other_copy_Å": "2.29 to 2.49", "copies_under_a_slab_atom": 3, "mean_bader_charge_e": -0.84, "work_function_eV": 6.24, "largest_move_of_a_slab_atom_Å": 1.68, "the_last_copy_is_bonded": "F to 1 Si and 1 Zr", "the_last_copy's_wavenumbers_cm-1": "217 254 544", "structure_Å": "F 3.07 4.99 0.61; F 8.54 2.94 1.84; F 0.42 1.45 0.50; F 1.28 6.80 2.51; F -1.18 5.55 1.76; F 5.14 0.39 0.58; F 2.47 7.59 0.66; F 6.12 2.49 2.17; F 4.91 7.55 0.58; F 1.38 9.17 2.88; F -0.14 7.83 0.89; F 0.38 4.25 0.38; F -2.65 7.56 0.72; F 5.91 5.99 2.21; F 2.53 0.87 1.18; F 7.65 1.08 0.59; F 4.02 2.75 0.59"}}], "denser_layers": "With 18 copies PET-MAD's relaxations left no such layer: one of the slab's atoms left its site (32 starts). DFT didn't try that count. So the last row is where the search ended, and a real layer may saturate before or after it.", "unevenness": "In rev-vdW-DF2 these counts lie above patches of a thinner and a denser layer: 4 (0.19 eV a cell), 8 (0.37 eV a cell). Either the copies gather into islands, or the denser layer rebuilds the face, or the cell or the search missed a lower arrangement.", "whether_the_methods_agree_on_further_copies": {"margin_eV": 0.05, "on_each_member's_sign": {"agree": 2, "disagree": 0}, "on_each_pair's_order": {"agree": 1, "disagree": 0}}, "doubts": ["Some of these results are doubtful; see the notes after them."], "notes_on_the_results": {"doubts": ["With 6, 8, 10, 12, 14, 16, 17 in the cell, atoms of the slab move by up to 1.7 Å, which the listed structures don't show. So those energies include a lifting of atoms or a rebuilding of the face, which wasn't searched for itself. They can lie several eV a cell above the lowest, so no further copy's energy is listed between such a row and the next."]}, "run_times": ["a search for a fragment's layers with the learned potential PET-MAD (74 atoms): 1,448 s on 16 vCPUs (AMD EPYC).", "anneals by molecular dynamics, and relaxations with a learned potential, and not DFT, 9 runs (55 to 71 atoms): 20 to 88 s each on one shared H100.", "relaxations with a learned potential, and not DFT, 9 runs (55 to 71 atoms): 1 to 2 s each on one shared H100.", "rev-vdW-DF2 relaxation of a slab in our DFT code, 35 runs (54 to 71 atoms): 18 to 306 s each on 16 vCPUs (AMD EPYC, Intel Xeon).", "rev-vdW-DF2 single point on a slab in our DFT code, with a search for lower electronic states, 11 runs (54 to 71 atoms): 11 to 335 s each on 16 vCPUs (AMD EPYC, Intel Xeon).", "r²SCAN+rVV10 single point on a slab in our DFT code, with a search for lower electronic states, 10 runs (54 to 71 atoms): 44 to 190 s each on 16 vCPUs (AMD EPYC, Intel Xeon).", "optB88-vdW single point on a slab in our DFT code, with a search for lower electronic states, 10 runs (54 to 71 atoms): 36 to 142 s each on 16 vCPUs (Intel Xeon).", "RPBE single point on a slab in our DFT code, with a search for lower electronic states, 10 runs (54 to 71 atoms): 11 to 46 s each on 16 vCPUs (AMD EPYC, Intel Xeon).", "rev-vdW-DF2 force constants of an adsorbate by finite differences in our DFT code, 9 runs (55 to 71 atoms): 48 to 99 s each on 16 vCPUs (AMD EPYC, Intel Xeon)."]}